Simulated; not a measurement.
{"formula": "CsTlTcBr6", "space_group": "C2", "property": "relaxed structure and formation energy", "method": {"name": "r²SCAN+rVV10", "program": "our DFT code"}, "notes": ["The values with spin–orbit coupling rest on a further run, with no atom moved and the spins started along c. All the others leave it out. In our tests on six compounds, our DFT code and VASP differed by 0.01 eV per atom on average in the coupling's effect on the formation energy.", "The hull is built from a list of measured and predicted phases of these elements, in the same method. Most of those were relaxed by a learned potential and then loosely by DFT, which in a few left the potential's cell as it was.", "In our tests the cohesive energies of 22 transition metals missed by 0.4 eV per atom on average, and a compound carries its elements' errors in proportion.", "Without spin–orbit coupling, which lowers free atoms of Tl, Pb, Bi and Po, the cohesive energy is too high.", "The density takes Tc's mass number as 98.", "A label such as Br1 counts that element's sites, in the structure's order.", "The formation energy is relative to bcc Cs, hcp Tl, hcp Tc and solid Br₂.", "Our list of phases has no other structure of this formula, so none was compared.", "Technetium has no stable isotope, so this crystal is radioactive.", "Its gap is called direct or indirect in the zone of the magnetic cell, which is twice as large as the crystal's primitive cell and folds its bands.", "Without a U, the gap in r²SCAN+rVV10 of a compound with moments on an open d shell can be several times too narrow.", "r²SCAN+rVV10 can choose the wrong magnetic order, or give one to a crystal that really has none."], "caution": "Some of these results are doubtful; see the notes after them.", "values": {"formation_energy_eV_per_atom": -0.962, "energy_above_hull_meV_per_atom": 129, "cohesive_energy_eV_per_atom": 3.04, "band_gap_eV": 1.63, "gap_is_direct": true, "least_direct_gap_eV": 1.63, "density_g_per_cm3": 4.28, "volume_Å3_per_atom": 39.4, "magnetic_order": "antiferromagnetic", "kind_of_order_is_decided_in_this_method": true, "net_moment_μB_per_formula_unit": 0.0, "formation_energy_with_spin_orbit_eV_per_atom": -0.941, "band_gap_with_spin_orbit_eV": 1.54, "dimensions_of_bonding": 3, "is_polar": true, "nearest_neighbours_Å": {"Tc–Br": 2.52, "Tl–Br": 3.19, "Cs–Br": 3.51}, "neighbours": {"Cs": "6 Br (2 at 3.51, 2 at 3.57 and 2 at 3.62 Å)", "Tl": "6 Br (2 at 3.19, 2 at 3.23 and 2 at 3.30 Å)", "Tc": "6 Br at 2.52 Å [TcBr₆ octahedron]", "Br1": "1 Tc at 2.52 Å, 1 Tl at 3.30 Å and 1 Cs at 3.62 Å", "Br2": "1 Tc at 2.52 Å, 1 Tl at 3.19 Å and 1 Cs at 3.57 Å", "Br3": "1 Tc at 2.52 Å, 1 Tl at 3.23 Å and 1 Cs at 3.51 Å"}, "lowest_mixture_of_other_formulas": [{"formula": "Cs2TcBr6", "space_group": "Fm-3m", "share_of_atoms": 0.5, "formation_energy_eV_per_atom": -1.366, "structure_is_by_analogy": true}, {"formula": "Tl2TcBr6", "space_group": "Fm-3m", "share_of_atoms": 0.5, "formation_energy_eV_per_atom": -0.815, "structure_is_from": "OQMD"}], "energy_above_that_mixture_meV_per_atom": 129}, "structure": {"cell": {"a": 7.099, "b": 14.418, "c": 6.958, "beta": 95.28}, "sites": [["Cs", "2a", 0, 0, 0], ["Tl", "2b", 0, 0.3565, 0.5], ["Tc", "2b", 0, 0.6728, 0.5], ["Br", "4c", 0.1049, 0.549, 0.2772], ["Br", "4c", 0.1079, 0.7949, 0.2747], ["Br", "4c", 0.1809, 0.1768, 0.3104]], "relaxed_in": "r²SCAN+rVV10", "before_relaxation": {"source": "a calculated one from the Alexandria database", "space_group": "P312", "cell": {"a": 7.918, "c": 7.289}, "sites": [["Cs", "1a", 0, 0, 0], ["Tl", "1d", "1/3", "2/3", 0.5], ["Tc", "1f", "2/3", "1/3", 0.5], ["Br", "6l", 0.4077, 0.071, 0.7031]]}}, "notes_on_the_results": {"notes": ["DFT reaches this structure both by itself and after a learned potential has taken the relaxation's first steps. No distortion of lower symmetry was looked for, except any that an order of spins or orbitals brings, so the crystal may be unstable against one.", "The crystal's relaxation began in space group P312 with 9 atoms in the primitive cell, and didn't keep that symmetry.", "Through its 6 Br, Tl shares edges with 3 Tc. Through its 6 Br, Tc shares edges with 3 Tl. That count leaves out Cs."], "on_the_method": {"known_error": "On compounds with a large volume per atom in our tests, it missed measured formation enthalpies by 0.06 eV per atom and volumes by 1.7% on average. Its competing phases and elements may have used any of our builds. Put on one zero, their energies agreed within 0.13 meV per atom in nine of ten, but about one magnetic run in fifty ended in another state."}}, "run_times": {"relaxation_and_ground_state": ["The learned potential PET-MAD, first guess at the structure, which DFT may not use (9 atoms): 8 s on 4 vCPUs (AMD EPYC).", "Our DFT code, r²SCAN+rVV10 single point, 7 runs: from 9 s (9 atoms, 3×3×3 k-mesh, light settings) to 22 s (18 atoms, 12 k-points, spin-polarised, light settings) on 4 vCPUs (Intel Xeon), summing to 1.9 min.", "Our DFT code, r²SCAN+rVV10 single point, 2 runs (18 atoms, 12 k-points, spin-polarised, light settings): 8 s each on 16 vCPUs (Intel Xeon).", "Our DFT code, r²SCAN+rVV10 relaxation, 8 runs (spin-polarised): from 6 s (9 atoms, 3×3×3 k-mesh, 2 steps) to 95 s (18 atoms, 96 k-points, 4 steps) on 16 vCPUs, summing to 4.1 min.", "Our DFT code, r²SCAN+rVV10 single point with band energies, 4 runs (18 atoms, spin-polarised): from 17 s (12 k-points, bands at 13 k-points) to 43 s (96 k-points, bands at 41 k-points) on 16 vCPUs (Intel Xeon), summing to 2.1 min.", "Our DFT code, r²SCAN+rVV10+SOC single point with band energies (18 atoms, 12 k-points, bands at 13 k-points): 59 s on 16 vCPUs (Intel Xeon).", "Together these used 2.1 vCPU-hours."]}}